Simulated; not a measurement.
{"formula": "CuBe2GaS4", "space_group": "I-42m", "property": "spin–orbit splittings at the band edges", "method": {"name": "r²SCAN with spin–orbit coupling", "program": "dft", "known_error": "In our tests on 11 semiconductors with no atom heavier than tellurium, r²SCAN's split-off energies were typically 5% under the measured ones (in Carrier and Wei, arXiv:cond-mat/0403409), while its gaps are usually too narrow, and its spin splittings have had only one test against measurement (Sakano et al., arXiv:1205.3005)."}, "notes": ["The bands, and so the gap, were made self-consistent with spin–orbit coupling, with no atom moved.", "Coordinates of k are in the reciprocal axes of the conventional cell.", "The remaining notes are on the crystal's structure and ground state.", "r²SCAN puts Cu's and Ag's filled d levels too high, so such a compound's gap is typically 0.6 to 1.1 eV too narrow, and can close."], "structure": {"cell": {"a": 5.076, "c": 10.202}, "sites": [["Cu", "2a", 0, 0, 0], ["Be", "4d", 0, 0.5, 0.25], ["Ga", "2b", 0, 0, 0.5], ["S", "8i", 0.2495, 0.2495, 0.1363]], "relaxed_in": "r²SCAN", "starting_structure": "a calculated one, made by putting other elements into a structure from the Materials Project or the Crystallography Open Database and relaxing it with the learned potential PET-OMat"}, "values": {"r²SCAN_gap_without_the_coupling_eV": 2.48, "r²SCAN_gap_with_the_coupling_eV": 2.47, "valence_top_at": "Γ", "conduction_bottom_at": "zone-boundary point k = (0, 0, 1)", "valence_spin_splitting_meV": 0, "valence_spin_splitting_coefficient_α_eV_Å": "under 0.05", "conduction_spin_splitting_meV": 0, "conduction_spin_splitting_coefficient_α_eV_Å": "under 0.05"}, "ground_state": {"method": "r²SCAN", "program": "dft", "energy_above_hull_meV_per_atom": 27, "magnetic_order": "none"}, "notes_on_the_results": {"notes": ["Without the coupling, the conduction edge at the zone-boundary point k = (0, 0, 1) has three levels within 145 meV. With it, the second pair of levels there lies 140 meV higher than the first, and the third 152 meV higher. The closest fit to one threefold level has a split-off energy of 19 meV. That doesn't count as a value, since unrelated levels can fit so small an energy by chance.", "Without the coupling, the valence edge isn't a threefold level that lies clear of the other bands, so it gets no split-off energy.", "Spins at the valence edge: the band's two branches lie within 1 meV of each other. Near Γ they have no splitting that is linear in k, or one with a coefficient under 0.05 eV Å.", "Spins at the conduction edge: the band's two branches lie within 1 meV of each other. Near the zone-boundary point k = (0, 0, 1) they have no splitting that is linear in k, or one with a coefficient under 0.05 eV Å."]}, "run_times": {"this_property": ["r²SCAN+SOC single point with band energies (8 atoms, 75 k-points, with a search for the band edges): 18 s on 16 vCPUs (AMD EPYC)."]}}